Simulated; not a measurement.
{"formula": "LuNbO4", "space_group": "I4_1/a", "property": "point defect", "of": {"defect": "Nb on Lu's site"}, "method": {"name": "DD-RSH-CAM supercell at one k-point, with the atoms held where r²SCAN left them after a search in PBEsol, and corrected for its size", "program": "VASP 6.6.1, with our DFT code for the band gap and the permittivities, and pydefect 0.10.1 for the correction"}, "notes": ["Charges from +2 to 0 were calculated, in a supercell of 60 atoms whose images lie 9.8 Å apart. There, at one mean-value k-point, away from Γ, VASP relaxed eleven defect structures with PBEsol, and then, with r²SCAN, the best at each charge that the defect held. A relaxation stops, often at its first step in the second functional, once it is predicted to gain under 4 meV more in the first or 8 meV in the second, and that gain is counted. One that runs out of steps may have up to 50 meV left. The size correction (after Kumagai and Oba) uses a static permittivity of 15 to 23 by axis.", "Each charge's spin was chosen at a k-point that splits degenerate levels, and in PBEsol unless another came close there, so a higher one may be the true one. Only the nearest neighbours are listed, so longer bonds may be left out.", "The remaining notes are on the crystal's structure and ground state.", "In a wide-gap oxide of Ti, V, Nb, Ta, Mo or W, the gap in r²SCAN is typically 0 to 15% below the measured edge of absorption, by our tests."], "caution": "Some of these results are doubtful; see the notes after them.", "structure": {"origin_choice": 2, "cell": {"a": 5.134, "c": 10.816}, "sites": [["Lu", "4a", 0, 0.25, 0.125], ["Nb", "4b", 0, 0.25, 0.625], ["O", "16f", 0.1828, 0.0024, 0.2845]], "relaxed_in": "r²SCAN", "starting_structure": "a guess, made by putting other elements into another crystal's structure, and relaxing or resizing it with learned potentials"}, "values": {"host_band_gap_eV": 6.46, "stable_charges": [2, 1, 0], "further_charges_may_be_stable": true, "transition_levels": [{"charges": "+2/+1", "above_valence_band_eV": 3.81, "below_conduction_band_eV": 2.66}, {"charges": "+1/0", "above_valence_band_eV": 4.84, "below_conduction_band_eV": 1.62}]}, "ground_state": {"method": "r²SCAN", "program": "our DFT code", "energy_above_hull_meV_per_atom": 0, "magnetic_order": "none"}, "notes_on_the_results": {"notes": ["VASP then ran DD-RSH-CAM on three of the defect's structures and on the perfect cell, with the atoms held. Those are the states that were stable in r²SCAN or might become so, with any other spin that lay lowest in PBEsol but that neither of the two could hold, and the hybrid hasn't tested any other charge. The valence-band top is the perfect cell's highest level, moved by r²SCAN's step from its k-point to the true top, and the gap of 6.5 eV is DD-RSH-CAM's by our DFT code. DD-RSH-CAM's share of exact exchange falls from 100% at short range to 22% at long range, which is the inverse of the crystal's electronic permittivity, and is half way between at 0.3 Å. Where a band edge is made of d levels whose shell isn't full, DD-RSH-CAM's gap can be far too wide: by 1 to 3 eV in the monoxides from MnO to NiO (Liu et al., 2020, J. Phys.: Condens. Matter 32, 015502). In our tests it is 0.7 eV too wide in TiO₂, whose shell is empty, and in LiCoO₂, whose cobalt has no moment, it is 6.5 eV where HSE06 gives 4.2.", "As the Fermi level rises through the gap, the defect's charge goes from +2 to +1, then 0. (+2/+1) lies 3.81 eV above the valence-band top and 2.66 eV below the conduction-band bottom. (+1/0) lies 4.84 eV above the valence-band top and 1.62 eV below the conduction-band bottom. No negative state was found to be stable in the gap.", "Counting from the valence-band top, the study from r²SCAN's energies, in HSE06's gap of 5.4 eV, has (+2/+1) at 3.42 eV; (+1/0) at 4.07 eV. That puts (+2/+1) 1.93 eV and (+1/0) 1.28 eV below HSE06's conduction-band bottom.", "At a charge of +2, it has 8 O at 2.03 to 2.28 Å, where Lu had 8 O at 2.29 to 2.34 Å. At a charge of +1, with one unpaired electron and 90% of the atoms' spin on one Nb, it has 8 O at 2.14 to 2.25 Å, where Lu had 8 O at 2.29 to 2.34 Å. At a charge of 0, with two unpaired electrons and 82% of the atoms' spin on one Nb, it has 8 O at 2.18 to 2.29 Å, where Lu had 8 O at 2.29 to 2.34 Å.", "Where Nb has a partly filled d or f shell, its levels are less sure, since its structures and spins come from semilocal functionals, and a hybrid too can misplace such a shell. No run was made at a negative charge, since the search stops where PBEsol shows no level of the defect's own for more electrons, so such a state isn't ruled out.", "Another form of this crystal is 2 meV per atom lower, so this one may be unstable to a distortion that this supercell can't hold."], "on_the_method": {"known_error": "This sort of defect wasn't checked systematically, but donors' levels deeper than 0.1 eV were 0.4 eV from measured ones on average, and anion vacancies' 0.2 eV."}}, "run_times": {"this_property": ["Our DFT code, r²SCAN DFPT permittivity and Born charges with their ground state (12 atoms, 75 k-points, further k-points of its own for the field's response): 14 s on 16 vCPUs (Intel Xeon).", "Our DFT code, RPA@r²SCAN dielectric matrix at one q-point with its ground state (12 atoms, 9 k-points, 1,280 empty bands, 150 eV screening cutoff): 18 s on 16 vCPUs (AMD EPYC).", "Our DFT code, DD-RSH-CAM single point (12 atoms, 32 k-points): 18 s on 16 vCPUs (AMD EPYC).", "Our DFT code, DD-RSH-CAM's screened stand-in single point with band energies (12 atoms, 32 k-points, bands at 2 k-points): 35 s on 16 vCPUs (AMD EPYC).", "Our DFT code, r²SCAN single point (12 atoms, 75 k-points): 7 s on 4 vCPUs (AMD EPYC).", "Our DFT code, HSE06 single point with band energies (12 atoms, 32 k-points, bands at 2 k-points): 26 s on 16 vCPUs (AMD EPYC).", "Our DFT code, r²SCAN single point with band energies (12 atoms, 128 k-points, bands at 4 k-points): 8 s on 4 vCPUs (AMD EPYC).", "Our DFT code, r²SCAN DFPT Γ-point phonons, permittivity and Born charges with their ground state (12 atoms, 75 k-points, further k-points of its own for the field's response): 24 s on 16 vCPUs (AMD EPYC).", "pydefect, finite-size charge corrections, 9 runs: 3 to 4 s each on 4 vCPUs (AMD EPYC), summing to 30 s.", "Its runs, timed or not, include those on the perfect crystal, and the semilocal search for the defect's structures."]}}